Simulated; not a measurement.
{"formula": "MoOCl4", "space_group": "P-1", "property": "electric field gradients and quadrupole couplings", "method": {"name": "r²SCAN+rVV10", "program": "dft", "known_error": "In our tests on 74 crystals, 83 quadrupole couplings of various elements lay typically 10% from the measured ones, and within 25% four times in five, though small ones can be far off."}, "notes": ["The gradients are for atoms at rest. Vzz is the tensor's principal value of largest size. A coupling is the size of eQVzz/h, for the isotope's tabulated quadrupole moment Q (Stone, IAEA, INDC(NDS)-0833, 2021). A site's number counts its element's sites in the structure's order.", "The remaining notes are on the crystal's structure and ground state.", "Another structure of this formula may hold other molecules, as an isomer does, and then isn't a form of the same compound."], "caution": "The crystal's structure or ground state is in some doubt; see the notes after the results.", "structure": {"cell": {"a": 6.105, "b": 7.2, "c": 6.905, "alpha": 103.86, "beta": 91.25, "gamma": 107.65}, "sites": [["Mo", "2i", 0.0749, 0.2235, 0.273], ["O", "2i", 0.0008, 0.278, 0.5033], ["Cl", "2i", 0.1753, 0.6722, 0.892], ["Cl", "2i", 0.1899, 0.1062, 0.8514], ["Cl", "2i", 0.3411, 0.0682, 0.3186], ["Cl", "2i", 0.366, 0.5072, 0.2682]], "relaxed_in": "r²SCAN+rVV10", "starting_structure": "a calculated one from the Materials Project"}, "values": {"sites": {"Mo": {"Vzz_1e21_V_per_m2": 6.43, "asymmetry": 0.73, "isotope": "95Mo", "quadrupole_coupling_size_MHz": 3.42, "highest_NQR_line_MHz": 0.946}, "O": {"Vzz_1e21_V_per_m2": -2.88, "asymmetry": 0.47, "isotope": "17O", "quadrupole_coupling_size_MHz": 1.78, "highest_NQR_line_MHz": 0.514}, "Cl1": {"Vzz_1e21_V_per_m2": 11.8, "asymmetry": 0.43, "Vzz_axis": "towards a neighbouring Mo", "isotope": "35Cl", "quadrupole_coupling_size_MHz": 23.3, "highest_NQR_line_MHz": 12.0}, "Cl2": {"Vzz_1e21_V_per_m2": 13.3, "asymmetry": 0.57, "Vzz_axis": "towards a neighbouring Mo", "isotope": "35Cl", "quadrupole_coupling_size_MHz": 26.2, "highest_NQR_line_MHz": 13.8}, "Cl3": {"Vzz_1e21_V_per_m2": 12.1, "asymmetry": 0.41, "Vzz_axis": "towards a neighbouring Mo", "isotope": "35Cl", "quadrupole_coupling_size_MHz": 23.9, "highest_NQR_line_MHz": 12.3}, "Cl4": {"Vzz_1e21_V_per_m2": 12.1, "asymmetry": 0.34, "Vzz_axis": "towards a neighbouring Mo", "isotope": "35Cl", "quadrupole_coupling_size_MHz": 24.0, "highest_NQR_line_MHz": 12.2}}}, "ground_state": {"method": "r²SCAN+rVV10", "program": "dft", "energy_above_hull_meV_per_atom": 16, "magnetic_order": "none"}, "notes_on_the_results": {"notes": ["By Löwdin's projections, Cl2's p orbital along the axis of Vzz holds 1.65 electrons, and the two across it 1.86 each on average; Cl3's p orbital along the axis of Vzz holds 1.63 electrons, and the two across it 1.82 each on average; Cl4's p orbital along the axis of Vzz holds 1.62 electrons, and the two across it 1.81 each on average. These counts move charge from anions to cations, so they compare only between sites with like neighbours, and to about 0.03 electron. In our tests such counts followed large changes of a gradient, but not always those of about 10%.", "The remaining notes are on the crystal's structure and ground state.", "The crystal lies 16 meV per atom above another structure of this formula, one from our own calculations in space group I4.", "In our tests on crystals of molecules, so narrow a gap in r²SCAN+rVV10 was typically 25 to 40% narrower than HSE06's."]}, "run_times": {"this_property": ["r²SCAN+rVV10 single point with electric field gradients (12 atoms, 150 k-points): 6 s on 16 vCPUs (AMD EPYC).", "r²SCAN+rVV10 single point (12 atoms, 150 k-points): 11 s on 16 vCPUs (AMD EPYC).", "Together these used 4.5 vCPU-minutes."]}}